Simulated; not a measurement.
{"formula": "Sr2Co2O5", "space_group": "C2", "property": "effective masses", "method": {"name": "r²SCAN+U without spin–orbit coupling or phonons, as the bare bands' conductivity masses, averaged over each edge's carriers at 300 K", "program": "The DFT code and BoltzTraP2 26.3.1"}, "notes": ["A carrier's mass is the harmonic mean over directions.", "The distance to the next band is the least at one k-point, among the states within 0.1 eV of the edge.", "The moments are held in their order, which a real crystal may have lost at 300 K. Another order, even of nearly the same energy, can halve or double a heavy mass.", "These masses can depend strongly on the U, and with the same U two codes differed by a quarter in one of our tests. Real carriers in such a crystal may hop as small polarons, which are left out.", "Coordinates of k are in the reciprocal axes of the conventional cell.", "The remaining notes are on the crystal's structure and ground state.", "In our tests on oxides, the gap in r²SCAN with a U missed measured ones by 0.5 eV on average, and was about as often too wide as too narrow.", "r²SCAN+U can choose the wrong magnetic order, or give one to a crystal that really has none."], "caution": "Some of these results are doubtful; see the notes after them.", "values": {"electron_mass_mₑ": 21, "electron_masses_by_direction_mₑ": {"along b": 13, "at 4° from c": 24, "at 4° from the normal to the bc plane": 44}, "electron_density_of_states_mass_mₑ": 22, "effective_density_of_conduction_states_at_300_K_per_cm3": 2.5e+21, "conduction_bottom_at": "near k = (0.7, 0.15, 0.22)", "distance_to_the_next_conduction_band_of_its_spin_eV": 0.05, "hole_mass_mₑ": 3.2, "hole_masses_by_direction_mₑ": {"at 17° from the normal to the ab plane": 2.4, "along b": 3.2, "at 17° from a": 4.8}, "hole_density_of_states_mass_mₑ": 4.4, "effective_density_of_valence_states_at_300_K_per_cm3": 2.3e+20, "valence_top_at": "near k = (0.34, 0.6, −0.39)", "distance_to_the_next_valence_band_of_its_spin_eV": 0.27}, "structure": {"cell": {"a": 9.701, "b": 5.535, "c": 5.575, "beta": 123.34}, "sites": [["Sr", "2a", 0, 0, 0], ["Sr", "2b", 0, 0.4934, 0.5], ["Co", "4c", 0.2294, 0.5081, 0.2076], ["O", "2a", 0, 0.4942, 0], ["O", "4c", 0.1796, 0.1844, 0.4776], ["O", "4c", 0.2061, 0.7581, 0.9233]], "relaxed_in": "r²SCAN+U (U = 2.3 eV on Co)", "starting_structure": "a calculated one from the Alexandria database"}, "ground_state": {"method": "r²SCAN+U", "program": "dft", "energy_above_hull_meV_per_atom": 58, "magnetic_order": "antiferromagnetic"}, "notes_on_the_results": {"notes": ["The conduction band comes within 0.02 eV of its bottom at a point near k = (0.71, 0.15, 0.2) too.", "The remaining notes are on the crystal's structure and ground state.", "Another structure of this formula, one from the Materials Project in space group Pnma, lies 57 meV per atom below the crystal."], "on_the_method": {"known_error": "We have no test on magnets or on bands as narrow as its electrons' and holes', whose masses depend strongly on the functional and the U, and whose real carriers often hop as small polarons."}}, "run_times": {"this_property": ["r²SCAN+U single point with band energies, 6 runs (9 atoms, 300 k-points, spin-polarised): from 44 s (bands at 218 k-points) to 69 s (bands at 320 k-points) on 16 vCPUs (Intel Xeon), summing to 5.3 min.", "BoltzTraP2, band interpolation and Boltzmann transport (9 atoms, 12 bands, 744 irreducible k-points): 30 s on 4 vCPUs (AMD EPYC).", "Together these used 87 vCPU-minutes."]}}